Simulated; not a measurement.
{"formula": "Na2S2", "space_group": "P-62m", "property": "infrared spectrum", "method": {"name": "r²SCAN, from the harmonic vibrations at Γ and the Born charges", "program": "dft", "known_error": "In our tests of r²SCAN on 200 measured infrared and Raman lines of 41 crystals, half of the frequencies were within 1.6% and nine in ten within 7%, soft ones worst, but no intensity was compared with a measurement."}, "notes": ["By symmetry, the optical modes are 4A1′ + 5E″, seen in Raman spectra alone; 3A2″, seen in infrared spectra alone; 6E′, seen in both Raman and infrared spectra; and A1″ + 3A2′, seen in neither.", "Only a few kinds of bond are examined in naming a mode's motion, so it may also stretch others.", "The lines are at their harmonic, transverse frequencies. Stability away from Γ wasn't calculated. Intensities are areas, averaged over directions and for a mole of the formula as it's written. A relative one has the largest as 100, and is null where symmetry forbids the line. Brackets give the direction of the field that is absorbed. Only the main shares of the kinetic energy are given.", "The remaining notes are on the crystal's structure and ground state.", "The gap in r²SCAN is typically 20 to 30% too narrow, by our tests."], "values": {"infrared_active_lines": 9, "strongest_line_cm-1": 207, "its_intensity_km_per_mol": 266, "total_intensity_km_per_mol": 494, "highest_polar_longitudinal_frequency_cm-1": 273, "lines": [{"frequency_cm-1": 76, "symmetry": "A1″", "relative_intensity": null, "raman_active": false, "kinetic_energy": "S 100%", "motion": "shifts S₂ groups"}, {"frequency_cm-1": 81, "symmetry": "A2″ (∥ c)", "relative_intensity": 0, "raman_active": false, "kinetic_energy": "S 99%", "motion": "shifts S₂ groups"}, {"frequency_cm-1": 87, "symmetry": "E″", "relative_intensity": null, "raman_active": true, "kinetic_energy": "S 99%", "motion": "turns S₂ groups"}, {"frequency_cm-1": 114, "symmetry": "E″", "relative_intensity": null, "raman_active": true, "kinetic_energy": "S 55%, Na 45%", "motion": "turns S₂ groups"}, {"frequency_cm-1": 125, "symmetry": "E″", "relative_intensity": null, "raman_active": true, "kinetic_energy": "Na 72%, S 28%"}, {"frequency_cm-1": 131, "symmetry": "E′ (⊥ c)", "relative_intensity": 0, "raman_active": true, "kinetic_energy": "S 59%, Na 41%", "motion": "shifts S₂ groups"}, {"frequency_cm-1": 138, "symmetry": "E′ (⊥ c)", "relative_intensity": 0, "raman_active": true, "kinetic_energy": "Na 61%, S 39%"}, {"frequency_cm-1": 144, "symmetry": "A2″ (∥ c)", "relative_intensity": 55, "raman_active": false, "kinetic_energy": "Na 59%, S 41%"}, {"frequency_cm-1": 148, "symmetry": "A1′", "relative_intensity": null, "raman_active": true, "kinetic_energy": "Na 100%"}, {"frequency_cm-1": 149, "symmetry": "E″", "relative_intensity": null, "raman_active": true, "kinetic_energy": "S 68%, Na 32%", "motion": "turns S₂ groups"}, {"frequency_cm-1": 149, "symmetry": "A2′", "relative_intensity": null, "raman_active": false, "kinetic_energy": "Na 99%"}, {"frequency_cm-1": 163, "symmetry": "E′ (⊥ c)", "relative_intensity": 18, "raman_active": true, "kinetic_energy": "Na 91%"}, {"frequency_cm-1": 164, "symmetry": "E″", "relative_intensity": null, "raman_active": true, "kinetic_energy": "Na 50%, S 50%"}, {"frequency_cm-1": 185, "symmetry": "E′ (⊥ c)", "relative_intensity": 3, "raman_active": true, "kinetic_energy": "S 58%, Na 42%", "motion": "shifts S₂ groups"}, {"frequency_cm-1": 185, "symmetry": "A2″ (∥ c)", "relative_intensity": 0, "raman_active": false, "kinetic_energy": "Na 98%"}, {"frequency_cm-1": 207, "symmetry": "E′ (⊥ c)", "relative_intensity": 100, "raman_active": true, "kinetic_energy": "Na 64%, S 36%"}, {"frequency_cm-1": 212, "symmetry": "E′ (⊥ c)", "relative_intensity": 9, "raman_active": true, "kinetic_energy": "Na 60%, S 40%"}, {"frequency_cm-1": 213, "symmetry": "A2′", "relative_intensity": null, "raman_active": false, "kinetic_energy": "Na 100%"}, {"frequency_cm-1": 215, "symmetry": "A1′", "relative_intensity": null, "raman_active": true, "kinetic_energy": "Na 100%"}, {"frequency_cm-1": 458, "symmetry": "A2′", "relative_intensity": null, "raman_active": false, "kinetic_energy": "S 99%", "motion": "stretches S–S"}, {"frequency_cm-1": 459, "symmetry": "A1′", "relative_intensity": null, "raman_active": true, "kinetic_energy": "S 100%", "motion": "stretches S–S"}, {"frequency_cm-1": 479, "symmetry": "A1′", "relative_intensity": null, "raman_active": true, "kinetic_energy": "S 99%", "motion": "stretches S–S"}]}, "structure": {"cell": {"a": 7.587, "c": 5.364}, "sites": [["Na", "3f", 0.3102, 0, 0], ["Na", "3g", 0.644, 0, 0.5], ["S", "2e", 0, 0, 0.3016], ["S", "4h", "1/3", "2/3", 0.1999]], "relaxed_in": "r²SCAN", "starting_structure": "a calculated one from the Materials Project"}, "ground_state": {"method": "r²SCAN", "program": "dft", "energy_above_hull_meV_per_atom": 0, "magnetic_order": "none"}, "notes_on_the_results": {"notes": ["The Born charges, as means over directions and each element's atoms, are 1.06 for Na and −1.06 for S."]}, "run_times": {"this_property": ["r²SCAN DFPT Γ-point phonons, permittivity and Born charges with their ground state (12 atoms, 80 k-points, 175-point k-mesh for the density and further k-points of its own for the field's response): 41 s on 16 vCPUs (AMD EPYC)."]}}